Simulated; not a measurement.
{"formula": "Ba2Ca2SbAsO", "space_group": "I4mm", "property": "refractive index and optical absorption", "method": {"name": "r²SCAN+rVV10 by independent particles, moved to HSE06's gap, without excitons, local fields, phonons or spin–orbit coupling", "program": "dft", "known_error": "In our tests on 54 crystals with direct gaps over 1.2 eV, it missed the refractive index measured below the gap by 3% on average, while Abbe numbers were about a quarter too high, and absorption near the edge was often only half the measured."}, "notes": ["If p, d or f levels of Sb form a band edge, spin–orbit coupling mixes them, which can shrink the spread between polarisations.", "Coordinates of k are in the reciprocal axes of the conventional cell.", "The remaining notes are on the crystal's structure and ground state.", "Without spin–orbit coupling, a narrow gap in r²SCAN+rVV10 of a compound of Sb, Te, Hg or Tl can be too wide as well as too narrow.", "With spin–orbit coupling a gap in r²SCAN+rVV10 is usually too narrow, so it needn't be nearer the real one than the gap without."], "caution": "Some of these results are doubtful; see the notes after them.", "structure": {"cell": {"a": 4.783, "c": 17.33}, "sites": [["Ba", "2a", 0, 0, 0], ["Ba", "2a", 0, 0, 0.3365], ["Ca", "4b", 0, 0.5, 0.1602], ["Sb", "2a", 0, 0, 0.7908], ["As", "2a", 0, 0, 0.5398], ["O", "2a", 0, 0, 0.1581]], "relaxed_in": "r²SCAN+rVV10", "starting_structure": "a calculated one from the Open Quantum Materials Database"}, "values": {"refractive_index_at_long_wavelengths": 2.78, "electronic_permittivity": 7.75, "refractive_index_at_589_nm": 3.02, "refractive_index_at_589_nm_by_polarisation": {"across c": 3.01, "along c": 3.06}, "birefringence_at_long_wavelengths": 0.207, "birefringence_at_589_nm": 0.05, "abbe_number": null, "onset_of_direct_absorption_at_1_per_μm_eV": 1.0, "onset_above_band_gap_eV": 0.02, "onset_of_direct_absorption_at_10_per_μm_eV": 2.62, "direct_absorption_at_589_nm_per_μm": 6.4, "efficiency_of_an_ideal_solar_cell_0.5_μm_thick_by_direct_absorption_percent": 30.2}, "ground_state": {"method": "r²SCAN+rVV10", "program": "dft", "energy_above_hull_meV_per_atom": 8, "magnetic_order": "none"}, "notes_on_the_results": {"notes": ["Every transition is moved up by 0.28 eV, which makes the least direct gap 0.98 eV, as in HSE06. That is also its band gap.", "The transition across r²SCAN+rVV10's least direct gap, at the zone-boundary point k = (0, 0, 1), is allowed: its Kane energy 2|p|²/m is 2.68 eV, as a mean over polarisations (4.0 across c and 0.00 along c). That is summed over the 2 transitions within about 0.03 eV of the lowest.", "Some polarisation reaches 1 per μm at 0.99 eV, and at 1.83 eV all of them do, a spread of 0.83 eV. By axis, it is first reached at 0.99 eV across c and 1.83 eV along c.", "Up to 8 eV, the mean ε₂, smoothed, has peaks of 9.1 at 3.1 eV, 7.5 at 4.1 eV and 8.8 at 5.3 eV.", "Light of 589 nm lies above the direct gap, so the index there is the real part of a complex one, which we haven't tested and which can change fast with the wavelength. The mean index rises by 0.4411 from 656 to 486 nm, for an Abbe number of 4.6, which doesn't count, since the crystal absorbs at or near those wavelengths.", "Sunlight (AM1.5G) offers 49.1 mA/cm² above the band gap of 0.98 eV, of which a film 500 nm thick on a mirror, with no reflection at its front, absorbs 47.2. With only the radiative loss of a perfect absorber with that gap, a film's efficiency would be 30.2%.", "Spin–orbit coupling, which is left out, narrows the least direct gap by 0.19 eV, and may move the onsets by as much. The absorption at 589 nm could then be much stronger.", "The onsets share the error of HSE06's gap. In our tests on 27 semiconductors to which it gave under 1 eV, HSE06 missed the measured gap by 0.2 eV on average."]}, "run_times": {"this_property": ["HSE06 single point (7 atoms, 72 k-points): 18 s on 16 vCPUs (AMD EPYC).", "r²SCAN+rVV10 single point with independent-particle optics, 2 runs (7 atoms, 243 k-points): 30 s (1 k-point for the optics, 32 empty bands) and 2.9 min (56 empty bands) on 4 vCPUs (AMD EPYC).", "Together these used 19 vCPU-minutes."]}}